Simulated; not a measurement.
{"formula": "InVO4", "space_group": "I4_1/amd", "property": "phonon spectrum", "method": {"name": "harmonic phonons by finite displacements in r²SCAN", "program": "Our DFT code for the forces and phonopy 4.13 for the interpolation, with our own scripts for the force constants and sums", "known_error": "In our tests of r²SCAN, 11 of 136 crystals with a measured structure had an imaginary mode, and in 7 crystals whose lowest mode was at 20i to 73i cm⁻¹, VASP's lay within 9 cm⁻¹ of it."}, "notes": ["The LO–TO splitting is from Born charges and ε∞ found by perturbation theory in our DFT code with r²SCAN.", "The optical frequencies at Γ are without the shift of the longitudinal modes.", "The zone's boundary is listed only where a wave doubles the cell.", "A negative frequency is an imaginary one.", "Wavevectors q are in the reciprocal axes of the conventional cell.", "The remaining notes are on the crystal's structure and ground state.", "In our tests on thirteen oxides of pentavalent V, the gap in r²SCAN was from 13% narrower than the measured one to 30% wider, and more often wider."], "caution": "Some of these results are doubtful; see the notes after them.", "structure": {"origin_choice": 2, "cell": {"a": 6.807, "c": 6.33}, "sites": [["In", "4a", 0, 0.75, 0.125], ["V", "4b", 0, 0.25, 0.375], ["O", "16h", 0, 0.0551, 0.2051]], "relaxed_in": "r²SCAN", "starting_structure": "a calculated one from the Open Quantum Materials Database"}, "values": {"has_imaginary_modes": true, "most_imaginary_frequency_cm-1": -22, "most_imaginary_at": "q = (1/4, 1/4, 0)", "highest_frequency_cm-1": 969, "optical_frequencies_at_gamma_cm-1": [47, 47, 97, 105, 113, 141, 141, 175, 175, 198, 219, 219, 252, 258, 289, 289, 324, 324, 337, 357, 387, 387, 403, 417, 471, 772, 790, 793, 793, 865, 865, 905, 927], "highest_longitudinal_frequency_at_gamma_cm-1": 953, "frequencies_at_zone_boundary_cm-1": {"q = (1/2, 0, 1/2)": [27, 62, 92, 101, 104, 127, 134, 147, 163, 172, 199, 200, 226, 232, 234, 248, 273, 286, 287, 310, 314, 326, 342, 357, 368, 418, 430, 474, 774, 793, 802, 830, 855, 908, 918, 969], "q = (0, 0, 1)": [71, 71, 76, 76, 89, 89, 153, 153, 204, 204, 208, 208, 208, 208, 244, 244, 285, 285, 291, 291, 293, 293, 363, 363, 374, 374, 457, 457, 780, 780, 871, 871, 898, 898, 909, 909], "q = (1/2, 1/2, 0)": [71, 71, 91, 91, 149, 149, 150, 150, 170, 170, 189, 189, 203, 203, 238, 238, 254, 254, 299, 299, 316, 316, 322, 322, 405, 405, 458, 458, 781, 781, 835, 835, 911, 911, 924, 924]}, "dispersion_cm-1": {"(ζ, 0, 0)": {"ζ = 0": [0, 0, 0, 47, 47, 97, 105, 113, 141, 141, 175, 176, 198, 219, 252, 258, 272, 289, 289, 324, 324, 337, 357, 387, 387, 403, 417, 471, 772, 790, 793, 865, 865, 905, 927, 948], "ζ = 1/4*": [-42, 37, 49, 69, 73, 110, 118, 143, 148, 150, 171, 182, 199, 222, 242, 260, 266, 279, 289, 300, 321, 348, 357, 363, 386, 413, 420, 474, 780, 790, 792, 867, 870, 906, 924, 945], "ζ = 1/2*": [50, 59, 62, 82, 85, 148, 149, 154, 161, 175, 179, 196, 203, 225, 229, 237, 258, 268, 290, 313, 318, 318, 328, 371, 379, 405, 436, 475, 789, 790, 805, 870, 884, 906, 914, 938], "ζ = 1": [71, 71, 76, 76, 89, 89, 153, 153, 204, 204, 208, 208, 208, 208, 244, 244, 285, 285, 291, 291, 293, 293, 363, 363, 374, 374, 457, 457, 780, 780, 871, 871, 898, 898, 909, 909]}, "(ζ, ζ, 0)": {"ζ = 0": [0, 0, 0, 47, 47, 97, 105, 113, 141, 141, 175, 176, 198, 219, 252, 258, 272, 289, 289, 324, 324, 337, 357, 387, 387, 403, 417, 471, 772, 790, 793, 865, 865, 905, 927, 948], "ζ = 5/24*": [-57, 52, 65, 83, 93, 104, 120, 142, 153, 156, 162, 192, 199, 207, 260, 266, 266, 271, 280, 300, 309, 345, 365, 366, 370, 420, 421, 472, 767, 790, 807, 861, 878, 907, 923, 946], "ζ = 1/4": [-22, 63, 64, 96, 103, 107, 127, 150, 153, 156, 162, 195, 195, 203, 259, 262, 265, 276, 277, 298, 301, 341, 358, 366, 373, 419, 427, 471, 769, 790, 811, 855, 884, 908, 923, 943], "ζ = 1/2": [71, 71, 91, 91, 149, 149, 150, 150, 170, 170, 189, 189, 203, 203, 238, 238, 254, 254, 299, 299, 316, 316, 322, 322, 405, 405, 458, 458, 781, 781, 835, 835, 911, 911, 924, 924]}, "(0, 0, ζ)": {"ζ = 0": [0, 0, 0, 47, 47, 97, 105, 141, 141, 175, 175, 198, 219, 219, 252, 258, 276, 289, 289, 324, 324, 337, 357, 387, 387, 404, 417, 471, 772, 793, 793, 865, 865, 905, 927, 953], "ζ = 1/3*": [-47, -47, 57, 57, 101, 101, 110, 112, 120, 202, 205, 225, 225, 245, 245, 262, 268, 290, 290, 318, 318, 336, 346, 362, 362, 409, 422, 477, 771, 798, 798, 855, 855, 909, 909, 962], "ζ = 1/2*": [-27, -27, 68, 68, 95, 95, 102, 139, 145, 175, 213, 227, 227, 257, 267, 274, 274, 291, 291, 316, 316, 332, 336, 337, 337, 415, 421, 479, 785, 799, 799, 853, 853, 903, 909, 962], "ζ = 1": [71, 71, 76, 76, 89, 89, 153, 153, 204, 204, 208, 208, 208, 208, 244, 244, 285, 285, 291, 291, 293, 293, 363, 363, 374, 374, 457, 457, 780, 780, 871, 871, 898, 898, 909, 909]}}, "density_of_states": {"bin_width_cm-1": 50, "percent_of_modes": [1, 9, 10, 10, 10, 12, 10, 6, 5, 3, 0, 0, 0, 0, 0, 7, 4, 3, 7, 2], "percent_imaginary": 0.5}, "mean_frequency_cm-1": null, "zero_point_energy_meV_per_atom": null, "vibrational_entropy_J_per_K_mol_atoms": null, "isochoric_heat_capacity_J_per_K_mol_atoms": null}, "measured": ["Measured on InVO4 (Cmcm): highest zone-centre phonon 918 cm⁻¹ (Raman)."], "ground_state": {"method": "r²SCAN", "program": "our DFT code", "energy_above_hull_meV_per_atom": 61, "magnetic_order": "none"}, "notes_on_the_results": {"notes": ["The force constants are from frozen waves at 4 distinct wavevectors, on a superlattice that is at least 11 Å across. One more wave was calculated, where the interpolation was imaginary.", "There are imaginary modes at 1 of the 5 wavevectors that were calculated. The lowest calculated mode is 22i cm⁻¹ at q = (1/4, 1/4, 0). It has 53% of its kinetic energy on O, 29% on In and 19% on V. O moves furthest. So the crystal would probably distort at 0 K, unless zero-point motion prevents it. Heat can make such a structure stable, which harmonic phonons can't show. The interpolation between the waves goes down to 56i cm⁻¹, which may be its own error.", "At q = (1/4, 1/4, 0) it gave 54i, and a frozen wave 22i.", "The sums over the modes don't count as values, since they need every mode to be real. With every imaginary mode, which is 0.5% of all, taken as a real one of the same size, the sums over the zone give a mean frequency of 375 cm⁻¹, a zero-point energy of 69.7 meV per atom, and at 298 K an entropy of 21.5 and a heat capacity of 18.7 J/(K·mol of atoms). The lowest gap in the spectrum runs from 479 to 767 cm⁻¹.", "The dispersion's lines are in the reciprocal axes of the conventional cell, and run from Γ up to the wave that doubles the primitive cell. A point with * is interpolated, which is least sure for the lowest branches, and can make a real mode imaginary. At ζ = 0 the longitudinal modes have their shift for that direction. A mode with * that lies below the lowest calculated one may be the interpolation's own error. Here the interpolation may well make the lowest modes too soft.", "The remaining notes are on the crystal's structure and ground state.", "The crystal lies 61 meV per atom above another structure of this formula, a measured one (COD 2106117) in space group Cmcm."]}, "run_times": {"this_property": ["Our DFT code, r²SCAN single point, 10 runs (12 atoms): from 10 s to 30 s (both of those: 128 k-points) on 4 vCPUs, summing to 3.1 min.", "Our DFT code, r²SCAN single point, 24 runs: from 15 s (24 atoms, 64 k-points) to 37 s (48 atoms, 24 k-points) on 16 vCPUs (Intel Xeon), summing to 9.3 min.", "Our DFT code, r²SCAN DFPT permittivity and Born charges with their ground state (12 atoms, 4×4×4 k-mesh, further k-points of its own for the field's response): 17 s on 4 vCPUs (Intel Xeon).", "phonopy, phonon spectrum and thermal properties from given force constants (12 atoms): 3 s on 4 vCPUs (AMD EPYC).", "phonopy, phonon density of states from given force constants (12 atoms): 2 s on 4 vCPUs (AMD EPYC).", "phonopy, phonon dispersion from given force constants (12 atoms): 1 s on 4 vCPUs (AMD EPYC).", "Together these used 2.7 vCPU-hours."]}}